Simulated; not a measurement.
{"formula": "NaH2SeI", "space_group": "Pmma", "property": "band gap", "method": {"name": "HSE06, without phonons or spin–orbit coupling, but for the values that name the coupling", "program": "dft", "known_error": "In our tests on crystals other than halides to which it gave 4 to 6 eV, HSE06 missed 14 measured band gaps by 0.4 eV on average, nearly always too narrow, and 28 edges of absorption by as much, either way."}, "notes": ["HSE06's band edges were sought on its k-mesh, at points where the ground state's bands lie at or near their edges, and where its own levels pointed to a narrower gap. So a place that symmetry doesn't fix is usually taken from those bands, and is only rough.", "The change that spin–orbit coupling makes to the gap is from HSE06 made self-consistent with it.", "Coordinates of k are in the reciprocal axes of the conventional cell."], "values": {"band_gap_eV": 4.54, "gap_type": "indirect", "valence_top_at": "near k = (0.39, 0, 0)", "conduction_bottom_at": "Γ", "least_direct_gap_eV": 4.58, "least_direct_gap_at": "Γ", "band_gap_with_spin_orbit_eV": 4.3, "gap_type_with_spin_orbit": "indirect, but nearly direct", "least_direct_gap_with_spin_orbit_eV": 4.33}, "structure": {"cell": {"a": 8.075, "b": 4.477, "c": 6.817}, "sites": [["Na", "2a", 0, 0, 0], ["H", "4k", 0.25, 0.2338, 0.4844], ["Se", "2e", 0.25, 0, 0.3319], ["I", "2f", 0.25, 0.5, 0.8545]], "relaxed_in": "r²SCAN+rVV10", "starting_structure": "a calculated one, made by putting other elements into a structure from the Materials Project or the Crystallography Open Database and relaxing it with the learned potential PET-OMat"}, "ground_state": {"method": "r²SCAN+rVV10", "program": "dft", "energy_above_hull_meV_per_atom": 35, "band_gap_eV": 4.02, "band_gap_with_spin_orbit_eV": 3.82, "magnetic_order": "none"}, "run_times": {"this_property": ["HSE06 single point with band energies, 2 runs (10 atoms): 4 s (16 k-points, bands at 1 k-point) and 6 s (45 k-points, bands at 10 k-points) on 16 vCPUs (AMD EPYC).", "HSE06+SOC single point with band energies (10 atoms, 16 k-points, bands at 1 k-point): 19 s on 16 vCPUs (AMD EPYC).", "Together these used 7.7 vCPU-minutes."]}}